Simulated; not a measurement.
{"formula": "ZrPd8Cu2", "space_group": "C2/m", "property": "electric field gradients and quadrupole couplings", "method": {"name": "r²SCAN", "program": "our DFT code", "known_error": "In our tests on 74 crystals, 83 quadrupole couplings of various elements lay typically 10% from the measured ones, and within 25% four times in five, though small ones can be far off."}, "notes": ["The gradients are for atoms at rest. Vzz is the tensor's principal value of largest size. A coupling is the size of eQVzz/h, for the isotope's tabulated quadrupole moment Q (Stone, IAEA, INDC(NDS)-0833, 2021). A site's number counts its element's sites in the structure's order."], "caution": "Some of these results are doubtful; see the notes after them.", "structure": {"cell": {"a": 13.844, "b": 3.992, "c": 6.156, "beta": 106.56}, "sites": [["Zr", "2a", 0, 0, 0], ["Pd", "4i", 0.0979, 0, 0.4613], ["Pd", "4i", 0.1829, 0, 0.9193], ["Pd", "4i", 0.3582, 0, 0.8027], ["Pd", "4i", 0.453, 0, 0.2721], ["Cu", "4i", 0.273, 0, 0.361]], "relaxed_in": "r²SCAN", "starting_structure": "a calculated one from the Alexandria database"}, "values": {"sites": {"Zr": {"Vzz_1e21_V_per_m2": -0.77, "asymmetry": 0.27, "isotope": "91Zr", "quadrupole_coupling_size_MHz": 3.28, "highest_NQR_line_MHz": 0.971}, "Pd1": {"Vzz_1e21_V_per_m2": 4.74, "asymmetry": 0.31, "isotope": "105Pd", "quadrupole_coupling_size_MHz": 75.6, "highest_NQR_line_MHz": 22.3}, "Pd2": {"Vzz_1e21_V_per_m2": 6.1, "asymmetry": 0.21, "isotope": "105Pd", "quadrupole_coupling_size_MHz": 97.3, "highest_NQR_line_MHz": 28.9}, "Pd3": {"Vzz_1e21_V_per_m2": -5.74, "asymmetry": 0.56, "isotope": "105Pd", "quadrupole_coupling_size_MHz": 91.6, "highest_NQR_line_MHz": 26.1}, "Pd4": {"Vzz_1e21_V_per_m2": -5.41, "asymmetry": 0.34, "isotope": "105Pd", "quadrupole_coupling_size_MHz": 86.4, "highest_NQR_line_MHz": 25.4}, "Cu": {"Vzz_1e21_V_per_m2": 0.7, "asymmetry": 0.54, "Vzz_axis": "at 49° to its shortest bond (to Pd)", "isotope": "63Cu", "quadrupole_coupling_size_MHz": 3.74, "highest_NQR_line_MHz": 1.96}}}, "ground_state": {"method": "r²SCAN", "program": "our DFT code", "energy_above_hull_meV_per_atom": 25, "magnetic_order": "none"}, "notes_on_the_results": {"notes": ["By Löwdin's projections, Cu's d orbitals hold 9.78 electrons, and dxy + dx²−y² − (dxz + dyz)/2 − dz² is +0.01, with z along the axis of Vzz. These counts move charge from anions to cations, so they compare only between sites with like neighbours, and to about 0.03 electron. A positive imbalance makes Vzz more positive, but uneven p orbitals, which aren't counted, often outweigh it.", "The gradient at Pd1, Pd2, Pd3 and Pd4 is what is left of large parts that cancel. In our repeats of gradients over 0.3 × 10²¹ V/m² that passed our other checks, our DFT code's and VASP's sizes differed by over a quarter at 3 of 36 sites of Pd and 12 of 55 of Pt.", "At Zr, Pd1, Pd2, Pd3 and Pd4, a coarser mesh of k-points may change the gradient by up to a quarter, or by 0.04 × 10²¹ V/m² where it is small."]}, "run_times": {"this_property": ["Our DFT code, r²SCAN single point with electric field gradients, 2 runs (11 atoms): 22 s (600 k-points) and 46 s (1,280 k-points) on 16 vCPUs.", "Our DFT code, r²SCAN single point (11 atoms, 600 k-points): 27 s on 16 vCPUs (AMD EPYC).", "Together these used 25 vCPU-minutes."]}}